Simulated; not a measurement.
{"title": "On α-AlF₃(01-12) with one added AlF₃ unit, Sn(acac)₂ hands one acac to one Al atom, and leaves with one of the surface's halogen atoms", "sort": "barrier of a ligand exchange", "process": "A model of a step in thermal atomic layer etching. Materials and reagents are varied systematically, so this pair needn't be a known or workable etch.", "equation": "F* + Sn(acac)₂ → acac* + SnF(acac)", "notation": "A star marks what is bound to the surface. Each gas is the one written molecule, though some would condense or form dimers, as those of Al and Ga do strongly. acac is acetylacetonate.", "surface": "α-AlF₃(01-12) with one added AlF₃ unit. The reacting atom is the added Al. It starts with 5 F as neighbours, of which 1 F is terminal. Only paths that hand the ligand to that atom were searched.", "series": [{"series": "On fluorides and fluorinated surfaces, Sn(acac)₂ hands one acac to a metal atom, and leaves with one of the surface's halogen atoms", "what_changes": "the surface", "here": "α-AlF₃(01-12) with one added AlF₃ unit"}, {"series": "On surfaces of AlF₃, Sn(acac)₂ hands one acac to a metal atom, and leaves with one of the surface's halogen atoms", "what_changes": "the face or the site", "here": "α-AlF₃(01-12) with one added AlF₃ unit"}, {"series": "On α-AlF₃(01-12) with one added AlF₃ unit, a reagent hands one acac to one Al atom, and leaves with one of the surface's halogen atoms", "what_changes": "the reagent", "here": "Sn(acac)₂"}], "method": {"slab": "The slab was cut from the crystal, at r²SCAN+rVV10's lattice, as a stoichiometric and nonpolar one whose ending the learned potential PET-MAD chose. Both its sides were relaxed in r²SCAN+rVV10 before its lowest atoms were held. One formula unit was then put on top, in the lowest place that the potential found, as a model of a rough surface. For this record DFT relaxed all but the 56 held atoms of the slab's 196 (Al₄₉F₁₄₇), in a periodic cell of 13.87 by 13.87 Å at 88° (1.92 nm²) that is 30 Å high.", "dft": "Plane-wave PAW DFT, with a cutoff of 570 eV (around which the plane waves fade out), the Γ point alone, Gaussian smearing of 0.02 eV and a dipole correction. Each gas is one molecule in a box, at the same cutoff. Structures were converged on r²SCAN+rVV10's own forces, to 0.03 eV/Å unless a doubt says otherwise, by our optimiser, in which a learned potential only chooses the next point. Each energy is then a single point with a search for lower electronic states, magnetic ones included. The values in HSE06-D3(BJ), rev-vdW-DF2, RPBE and ωB97M-V are such single points on r²SCAN+rVV10's structures, and not those methods' own minima or saddles. RPBE has no dispersion term, so can put a state that dispersion binds, as it does a large adsorbed molecule, far too high.", "search": "Paths were searched with the potential PET-MAD (PET-MAD-S 1.6, learned from r²SCAN without spin), with D3(BJ) added. From 60 choices of reacting atoms it relaxed 224 poses with the bonds half made, tried to climb from 44 of them to saddles, and drove the bonds from 20 other starts, and found 11 paths, repeats included. The choices were of these sorts: Sn goes to a terminal F of the same Al atom; Sn goes to a bridging F of the same Al atom; Sn goes to a bridging F that isn't bonded to that Al atom. 4 of the lowest paths were then tried in DFT. The record gives one that runs downhill from the gas if there is one, and otherwise the lowest, preferring those without side reactions. Each saddle has a negative curvature in DFT, and was followed down on both sides. A lower path, or another reaction altogether, may exist. Any barrier between the gas and the path's start wasn't searched for in DFT. Where a path's products lie above its saddle, it was ranked mostly by their energy in the potential. The potential also searched for deeper bound states, from about 30 starts in which the ligand had already passed.", "zero_point_terms": "They are harmonic, from the vibrations of 13 atoms at and around the reacting bonds, with all the others held. None is given for a value whose free molecule isn't wholly among those atoms.", "warnings": "The optimiser's points go through the program's interface for dynamics, which can warn of a trajectory's energy whenever the search jumps to an unrelated structure. A real change of electronic state at a given structure shows against its single point, and is then listed as a doubt."}, "known_errors": ["This sort missed our check against the temperatures at which chlorosilanes begin to exchange Cl for F on fluoride powders, which tests only an order. Over 14 cases, the path's highest point over the free reagent in r²SCAN+rVV10 put 16 of 22 like pairs (73%) in the measured order, where the mark was 75% and chance gives 50%. No other reagent or sort of surface was tested. Si(CH₃)₄, which doesn't react, lay above SiCl₄ on 5 of the 5 fluorides that have both values, where the mark was 5 of 6. No single step's measured barrier was found.", "A search with twice the effort and another seed led DFT to a highest saddle or a product over 0.1 eV lower in 8 of 28 repeated cases (by up to 1.19 eV), and to another sort of outcome in 3. On bare oxides alone, it found a lower one in 4 of 7. A finer k-mesh changed 14 cases' energies by 0.003 eV on average (0.4% of their mean size), and by at most 0.01.", "Molecules and crystals passed our check of the changes between like cases, against measured or tabulated enthalpies, which include the vibrations that these energies lack. r²SCAN+rVV10's mean errors, with their shares of the enthalpies' mean size, were 0.17 eV (5%) for 19 sublimations of halides, 0.10 eV (9%) for 13 gaseous dimers and adducts, 0.31 eV (33%) for 9 gas reactions that each exchange two to four F for Cl (half of it from InF₃ alone) and 0.33 eV (35%) for 4 reactions that form gaseous acetylacetonates. In the first two groups its values mostly lie above the enthalpies. On r²SCAN+rVV10's structures the four shares were 4, 8, 50 and 52% in HSE06-D3(BJ); 11, 10, 39 and 46% in rev-vdW-DF2; 43, 42, 41 and 53% in RPBE; 4, 5, 35 and 24% in ωB97M-V.", "Energies are electronic ones, extrapolated to no smearing, with no zero-point, thermal or entropy terms and no spin–orbit coupling. They hold for this slab and coverage, and the slab's size wasn't varied for this case."], "doubts": ["Some of these results are doubtful; see the notes after them."], "reacting_bonds": {"site_and_mechanism": "Sn goes to a terminal F of the same Al atom", "bonds_to_form": ["O218–Al193", "Sn197–F195"], "bonds_to_break": ["Sn197–O212", "Sn197–O218"], "bonds_free_to_break_or_stay": ["F195–Al193"]}, "outcome": "One saddle was found on the path. This path's largest rise is from the path's end to the products apart. Off this path, a larger rise is the leaving molecule's desorption (with any later settling of the surface), after the exchange, from the most strongly bound state that a separate search found.", "values": [{"quantity": "barrier", "definition": "The energy of the saddle less that of the path's start.", "eV": {"r²SCAN+rVV10": 0.14, "HSE06-D3(BJ)": 0.18, "rev-vdW-DF2": 0.15, "RPBE": 0.33, "ωB97M-V": 0.1}, "agreement": "The slab's 4 methods with dispersion span 0.08 eV, or 57% of r²SCAN+rVV10's value.", "zero_point_term_to_add_eV": {"r²SCAN+rVV10": -0.02}}, {"quantity": "saddle's energy from the gas", "definition": "The energy of the saddle less that of the reactants apart. It's negative where the saddle lies below the gas's level.", "eV": {"r²SCAN+rVV10": -0.56, "HSE06-D3(BJ)": -0.47, "rev-vdW-DF2": -0.36, "RPBE": 0.91, "ωB97M-V": -0.58}, "agreement": "The slab's 4 methods with dispersion agree on the sign, and span 0.22 eV, or 39% of r²SCAN+rVV10's value. RPBE, without dispersion, has the opposite sign to r²SCAN+rVV10."}, {"quantity": "reverse barrier", "definition": "The energy of the saddle less that of the path's end.", "eV": {"r²SCAN+rVV10": 1.54, "HSE06-D3(BJ)": 1.6, "rev-vdW-DF2": 1.57, "RPBE": 1.96, "ωB97M-V": 1.57}, "agreement": "The slab's 4 methods with dispersion span 0.06 eV, or 4% of r²SCAN+rVV10's value.", "zero_point_term_to_add_eV": {"r²SCAN+rVV10": -0.04}}, {"quantity": "largest rise", "definition": "Each method's own largest rise from one state to a later one, between the reactants and the products, among the path's states that it calculated. In r²SCAN+rVV10 it's from the path's end to the products apart.", "eV": {"r²SCAN+rVV10": 1.62, "HSE06-D3(BJ)": 1.6, "rev-vdW-DF2": 1.48, "RPBE": 0.91, "ωB97M-V": 1.65}, "agreement": "The slab's 4 methods with dispersion span 0.17 eV, or 10% of r²SCAN+rVV10's value."}, {"quantity": "adsorption energy", "definition": "The energy of the path's start less that of the reactants apart. It's negative where the gas binds, before it reacts. Only places near the reacting sites were searched.", "eV": {"r²SCAN+rVV10": -0.7, "HSE06-D3(BJ)": -0.65, "rev-vdW-DF2": -0.51, "RPBE": 0.58, "ωB97M-V": -0.68}, "agreement": "The slab's 4 methods with dispersion agree on the sign, and span 0.19 eV, or 27% of r²SCAN+rVV10's value. RPBE, without dispersion, has the opposite sign to r²SCAN+rVV10."}, {"quantity": "reaction energy", "definition": "The energy of the products apart less that of the reactants apart. It's negative where the step releases energy. The surface after was relaxed from this path's end, and may not be in its lowest form.", "eV": {"r²SCAN+rVV10": -0.48, "HSE06-D3(BJ)": -0.46, "rev-vdW-DF2": -0.46, "RPBE": -0.33, "ωB97M-V": -0.5}, "agreement": "The slab's 4 methods with dispersion agree on the sign, and span 0.04 eV, or 8% of r²SCAN+rVV10's value. RPBE, without dispersion, has the same sign as r²SCAN+rVV10."}, {"quantity": "reaction energy before anything leaves", "definition": "The energy of the path's end less that of the reactants apart.", "eV": {"r²SCAN+rVV10": -2.1, "HSE06-D3(BJ)": -2.06, "rev-vdW-DF2": -1.93, "RPBE": -1.06, "ωB97M-V": -2.15}, "agreement": "The slab's 4 methods with dispersion agree on the sign, and span 0.22 eV, or 10% of r²SCAN+rVV10's value. RPBE, without dispersion, has the same sign as r²SCAN+rVV10."}, {"quantity": "desorption energy of what leaves", "definition": "The energy of the products apart less that of the path's end. It includes the surface's relaxation afterwards, and no barrier to it was searched for.", "eV": {"r²SCAN+rVV10": 1.62, "HSE06-D3(BJ)": 1.6, "rev-vdW-DF2": 1.48, "RPBE": 0.73, "ωB97M-V": 1.65}, "agreement": "The slab's 4 methods with dispersion agree on the sign, and span 0.17 eV, or 10% of r²SCAN+rVV10's value. RPBE, without dispersion, has the same sign as r²SCAN+rVV10."}, {"quantity": "reaction energy once the surface has settled", "definition": "The same equation's energy, with the surface after in the lowest form that a separate search found for the ligand on that atom. It was relaxed by DFT, at a cutoff of 570 eV throughout, and no path to it was calculated. This record's doubts don't cover that form. r²SCAN+rVV10 chose that product, and in RPBE the path's own is lower.", "eV": {"r²SCAN+rVV10": -1.03, "rev-vdW-DF2": -0.89, "RPBE": -0.05, "HSE06-D3(BJ)": -0.9, "ωB97M-V": -1.08}, "agreement": "The slab's 4 methods with dispersion agree on the sign, and span 0.19 eV, or 18% of r²SCAN+rVV10's value. RPBE, without dispersion, has the same sign as r²SCAN+rVV10."}, {"quantity": "energy of the deepest bound state that a separate search found", "definition": "From the reactants apart. The potential proposed it, and DFT relaxed it. The way into it wasn't calculated. In it the exchange is done, and the molecule that is to leave is still adsorbed. It has the bonds Al16–O198 1.99, Al44–O218 1.82, F183–Sn197 2.18, Al193–F194 1.75, Al193–O212 1.83, F194–Sn197 2.29, Sn197–O198 2.47 and Sn197–O204 2.10 Å. Al193 has moved 1.2 Å.", "eV": {"r²SCAN+rVV10": -3.24, "HSE06-D3(BJ)": -2.94, "rev-vdW-DF2": -2.79, "RPBE": -0.53, "ωB97M-V": -3.23}, "agreement": "The slab's 4 methods with dispersion agree on the sign, and span 0.45 eV, or 14% of r²SCAN+rVV10's value. RPBE, without dispersion, has the same sign as r²SCAN+rVV10."}, {"quantity": "rise from that state", "definition": "The energy of the leaving gas and the surface after the step, less that state's. It is the leaving molecule's desorption (with any later settling of the surface), after the exchange, from the most strongly bound state that a separate search found. It matters only if the molecule reaches that state. The other values count from the path's own states.", "eV": {"r²SCAN+rVV10": 2.75, "HSE06-D3(BJ)": 2.47, "rev-vdW-DF2": 2.33, "RPBE": 0.2, "ωB97M-V": 2.72}, "agreement": "The slab's 4 methods with dispersion span 0.42 eV, or 15% of r²SCAN+rVV10's value."}], "notes": ["No rate is given, since the barrier or the vibrations that were calculated don't support one."], "states": {"about": "All of these are r²SCAN+rVV10's, unless a key names another method. An atom's number is its place in the cell, and a bonded neighbour is any atom within about 1.3 times the sum of the covalent radii, which at a saddle can be a mere contact. Energies count from the surface before the step, with any arriving gas far away. An imaginary wavenumber is from DFT's curvature along a direction that the optimiser's model gave, so its size is a lower limit. Stiff vibrations are the harmonic ones above 1300 cm⁻¹, of the atoms around the reacting bonds alone. A slab's gap and edges are those of the whole thin slab at its k-points, surface states and underside included, so they aren't the material's own. Where a molecule has no bound empty level, its LUMO is a state of its box. The dipole is the whole cell's, and is positive where its positive end is on top.", "in_order": [{"state": "the surface before the step", "is": "a minimum", "lengths_Å": {"F195–Al193": 1.63}, "bonded_neighbours_Å": {"Al193": "F195 1.63, F181 1.83, F196 1.84, F194 1.84, F183 1.85", "F195": "Al193 1.63"}, "bader_charges_e": {"Al193": 2.64, "F195": -0.86}, "gap_eV": {"r²SCAN+rVV10": 6.67, "HSE06-D3(BJ)": 8.11}, "band_edges_from_the_vacuum_eV": {"r²SCAN+rVV10": {"highest_filled": -9.94, "lowest_empty": -3.27}, "HSE06-D3(BJ)": {"highest_filled": -11.13, "lowest_empty": -3.02}}, "dipole_e_Å": 0.18}, {"state": "the arriving gas", "is": "a molecule of SnC₁₀H₁₄O₄", "lengths_Å": {"Sn197–O212": 2.26, "Sn197–O218": 2.15}, "stiff_vibrations_per_cm": [1401, 1563], "bonded_neighbours_Å": {"Sn197": "O204 2.15, O218 2.15, O198 2.26, O212 2.26", "O212": "C213 1.26, Sn197 2.26", "O218": "C216 1.28, Sn197 2.15"}, "bader_charges_e": {"Sn197": 1.45, "O212": -1.24, "O218": -1.25}, "homo_lumo_gap_eV": {"r²SCAN+rVV10": 3.75, "HSE06-D3(BJ)": 4.62}}, {"state": "the path's start", "is": "a minimum", "energy_eV": -0.7, "lengths_Å": {"O218–Al193": 3.63, "Sn197–F195": 2.94, "Sn197–O212": 2.32, "Sn197–O218": 2.18, "F195–Al193": 1.63}, "stiff_vibrations_per_cm": [1411, 1566], "bonded_neighbours_Å": {"Al193": "F195 1.63, F181 1.81, F194 1.84, F196 1.85, F183 1.86", "F195": "Al193 1.63", "Sn197": "O204 2.16, O218 2.18, O198 2.25, O212 2.32", "O212": "C213 1.26, Sn197 2.32", "O218": "C216 1.28, Sn197 2.18"}, "bader_charges_e": {"Al193": 2.64, "F195": -0.87, "Sn197": 1.48, "O212": -1.23, "O218": -1.24, "sum over the atoms from the gas": 0.06}, "gap_eV": {"r²SCAN+rVV10": 2.94, "HSE06-D3(BJ)": 3.64}, "dipole_e_Å": 0.44}, {"state": "the saddle", "is": "a saddle", "energy_eV": -0.56, "lengths_Å": {"O218–Al193": 2.56, "Sn197–F195": 2.69, "Sn197–O212": 2.36, "Sn197–O218": 2.24, "F195–Al193": 1.65}, "angles_deg": {"Sn197–O218–Al193": 99, "F195–Al193–O218": 69, "O212–Sn197–F195": 97, "O218–Sn197–F195": 60, "Al193–F195–Sn197": 113}, "imaginary_wavenumber_per_cm": 86, "stiff_vibrations_per_cm": [1359, 1567], "bonded_neighbours_Å": {"Al193": "F195 1.65, F181 1.82, F196 1.86, F194 1.88, F183 1.92", "F195": "Al193 1.65", "Sn197": "O204 2.16, O198 2.22, O218 2.24, O212 2.36", "O212": "C213 1.26, Sn197 2.36", "O218": "C216 1.30, Sn197 2.24"}, "bader_charges_e": {"Al193": 2.65, "F195": -0.87, "Sn197": 1.49, "O212": -1.23, "O218": -1.27}, "gap_eV": {"r²SCAN+rVV10": 3.31, "HSE06-D3(BJ)": 4.04}, "dipole_e_Å": 0.85}, {"state": "the path's end", "is": "a minimum", "energy_eV": -2.1, "lengths_Å": {"O218–Al193": 1.8, "Sn197–F195": 2.15, "Sn197–O212": 2.74, "Sn197–O218": 4.43, "F195–Al193": 1.8}, "stiff_vibrations_per_cm": [1390, 1536], "bonded_neighbours_Å": {"Al193": "O218 1.80, O212 1.87, F195 1.80, F194 1.83, F183 1.92, F181 1.93", "F195": "Al193 1.80, Sn197 2.15", "Sn197": "O204 2.13, O198 2.13, F195 2.15", "O212": "C213 1.29, Al193 1.87", "O218": "C216 1.28, Al193 1.80"}, "bader_charges_e": {"Al193": 2.64, "F195": -0.83, "Sn197": 1.53, "O212": -1.35, "O218": -1.34}, "gap_eV": {"r²SCAN+rVV10": 3.61, "HSE06-D3(BJ)": 4.45}, "dipole_e_Å": 2.54, "other_bonds_since_the_reactants": "Al193–O212 formed, and Al193–F196 parted"}, {"state": "the surface after the step", "is": "a minimum", "lengths_Å": {"O218–Al193": 1.79}, "stiff_vibrations_per_cm": [1372, 1530], "bonded_neighbours_Å": {"Al193": "O212 1.78, O218 1.79, F194 1.81, F181 1.83, F183 1.86", "O212": "C213 1.30, Al193 1.78", "O218": "C216 1.28, Al193 1.79"}, "bader_charges_e": {"Al193": 2.63, "O212": -1.36, "O218": -1.35}, "gap_eV": {"r²SCAN+rVV10": 3.95, "HSE06-D3(BJ)": 4.79}, "band_edges_from_the_vacuum_eV": {"r²SCAN+rVV10": {"highest_filled": -6.88, "lowest_empty": -2.94}, "HSE06-D3(BJ)": {"highest_filled": -7.39, "lowest_empty": -2.6}}, "dipole_e_Å": 1.74, "other_bonds_since_the_reactants": "Al193–O212 formed, and Al193–F196 parted"}, {"state": "the leaving gas", "is": "a molecule of SnC₅H₇O₂F", "lengths_Å": {"Sn197–F195": 1.96}, "bonded_neighbours_Å": {"F195": "Sn197 1.96", "Sn197": "F195 1.96, O198 2.13, O204 2.13"}, "bader_charges_e": {"F195": -0.76, "Sn197": 1.44}, "homo_lumo_gap_eV": {"r²SCAN+rVV10": 3.84, "HSE06-D3(BJ)": 4.66}}]}, "structures": {"about": "Positions in Å of the reacting groups and the atoms that hold them, with the vacuum along +z. The minima and saddles are r²SCAN+rVV10's. The slab is periodic in its plane, so two bonded atoms may be printed a cell apart.", "the path's start": "F181 3.47 0.87 16.38; F183 1.02 3.39 16.56; Al193 2.27 2.08 16.99; F194 1.05 0.84 16.41; F195 2.22 2.13 18.62; F196 3.57 3.28 16.42; Sn197 3.27 0.38 20.73; O198 4.81 1.34 22.07; C199 6.02 0.98 22.19; C200 6.96 2.02 22.70; C201 6.50 -0.31 21.91; C202 5.72 -1.39 21.51; C203 6.33 -2.75 21.39; O204 4.47 -1.34 21.22; H205 7.97 1.64 22.86; H206 6.57 2.44 23.63; H207 7.00 2.84 21.97; H208 7.55 -0.50 22.10; H209 5.73 -3.47 21.95; H210 7.36 -2.79 21.74; H211 6.30 -3.06 20.34; O212 2.95 -1.02 18.91; C213 3.93 -1.56 18.33; C214 3.67 -2.93 17.74; C215 5.20 -1.00 18.18; C216 5.55 0.28 18.63; C217 6.88 0.86 18.24; O218 4.82 1.04 19.35; H219 3.79 -3.69 18.52; H220 4.42 -3.20 16.97; H221 2.64 -3.00 17.39; H222 5.95 -1.56 17.64; H223 7.45 0.20 17.58; H224 7.48 1.03 19.14; H225 6.74 1.84 17.77", "the saddle": "F181 3.43 0.87 16.32; F183 1.05 3.40 16.53; Al193 2.30 2.06 17.10; F194 1.05 0.83 16.42; F195 1.74 2.28 18.64; F196 3.57 3.25 16.46; Sn197 2.47 0.31 20.32; O198 3.54 1.90 21.44; C199 4.77 1.93 21.75; C200 5.34 3.28 22.07; C201 5.61 0.80 21.81; C202 5.21 -0.51 21.57; C203 6.18 -1.63 21.80; O204 4.06 -0.88 21.17; H205 6.34 3.23 22.49; H206 4.67 3.80 22.75; H207 5.37 3.87 21.14; H208 6.64 0.96 22.12; H209 5.75 -2.34 22.50; H210 7.15 -1.29 22.17; H211 6.33 -2.17 20.85; O212 2.74 -1.36 18.67; C213 3.86 -1.73 18.24; C214 3.94 -3.14 17.69; C215 5.02 -0.92 18.22; C216 5.00 0.44 18.45; C217 6.21 1.28 18.22; O218 3.94 1.10 18.82; H219 4.24 -3.82 18.49; H220 4.74 -3.24 16.94; H221 2.96 -3.47 17.36; H222 5.95 -1.37 17.88; H223 7.06 0.70 17.87; H224 6.49 1.78 19.14; H225 5.99 2.07 17.50", "the path's end": "F181 3.20 1.10 16.28; F183 0.92 3.10 16.65; Al193 1.72 1.55 17.44; F194 0.83 0.41 16.32; F195 0.23 1.53 18.46; F196 4.49 3.46 16.31; Sn197 -0.33 -0.39 19.25; O198 -1.86 0.81 20.13; C199 -1.69 1.83 20.88; C200 -2.88 2.73 21.00; C201 -0.52 2.12 21.58; C202 0.62 1.32 21.62; C203 1.78 1.70 22.48; O204 0.79 0.23 20.95; H205 -2.69 3.60 21.62; H206 -3.72 2.16 21.41; H207 -3.18 3.05 20.00; H208 -0.50 3.02 22.18; H209 2.02 0.88 23.16; H210 1.59 2.60 23.06; H211 2.66 1.85 21.85; O212 2.24 0.05 18.43; C213 3.36 -0.05 19.06; C214 3.69 -1.41 19.58; C215 4.21 1.03 19.28; C216 3.86 2.35 18.97; C217 4.78 3.48 19.30; O218 2.76 2.67 18.41; H219 2.97 -1.66 20.36; H220 4.69 -1.47 19.98; H221 3.56 -2.15 18.78; H222 5.16 0.85 19.77; H223 5.52 3.21 20.05; H224 4.20 4.35 19.61; H225 5.29 3.75 18.37", "the deeper bound state": "Al16 -2.93 3.87 14.82; Al44 0.76 7.27 14.77; F181 3.60 1.04 16.43; F183 0.20 4.00 16.42; Al193 3.22 2.64 17.48; F194 1.59 2.00 17.50; F195 4.05 2.16 18.82; F196 4.38 3.37 16.32; Sn197 -0.67 2.33 17.51; O198 -2.48 3.83 16.76; C199 -2.96 4.62 17.70; C200 -4.36 5.09 17.59; C201 -2.29 5.00 18.86; C202 -1.09 4.60 19.47; C203 -0.71 5.28 20.75; O204 -0.33 3.65 19.10; H205 -4.60 5.81 18.36; H206 -5.02 4.22 17.68; H207 -4.58 5.53 16.62; H208 -2.83 5.74 19.43; H209 -1.34 4.89 21.55; H210 -0.88 6.35 20.70; H211 0.33 5.07 20.99; O212 2.61 4.35 17.75; C213 2.47 5.14 18.74; C214 3.06 4.71 20.05; C215 1.78 6.36 18.70; C216 1.16 7.05 17.65; C217 0.36 8.27 17.99; O218 1.24 6.70 16.43; H219 4.11 4.48 19.92; H220 2.58 3.78 20.38; H221 2.95 5.47 20.83; H222 1.71 6.86 19.66; H223 0.83 9.16 17.58; H224 0.26 8.40 19.07; H225 -0.63 8.19 17.54"}, "notes_on_the_results": {"doubts": ["Off the path, the search met a minimum at -2.25 eV in r²SCAN+rVV10, in which bonds have already changed (Sn197–O218 parted). So there may be an easier way, and no value counts from it.", "Another proposed path, which might be lower, came to nothing in DFT. The path has a hump, at which no saddle was found.", "One of the potential's lowest adsorbed complexes reacted as DFT relaxed it, by this step or another, so there may be a way with no barrier.", "DFT also followed a path whose top lies 0.99 eV lower. It was passed over for a side reaction or for its product, so there may be an easier way.", "This path leaves the surface 0.55 eV above its lowest form, so its reaction energy, and any rise to its products, overstate what the exchange has to cost.", "The gas binds more strongly once one of its Sn–O bonds has opened, which the adsorption energy doesn't count."]}, "run_times": ["search for a molecule's low forms with the learned potential OrbMol-v2, 2 runs (16 to 29 atoms): 108 to 932 s each on 8 vCPUs (AMD EPYC).", "search for the step's paths with the learned potential PET-MAD and D3(BJ) (225 atoms): 14,587 s on 16 vCPUs (AMD EPYC).", "r²SCAN+rVV10 relaxation, with the learned potential PET-MAD choosing the steps, 13 runs (196 to 225 atoms): 88 to 1,058 s each on 16 vCPUs (AMD EPYC, Intel Xeon).", "r²SCAN+rVV10 single point, with a search for lower electronic states, 16 runs (196 to 225 atoms): 101 to 299 s each on 16 vCPUs (AMD EPYC, Intel Xeon).", "r²SCAN+rVV10 relaxation of a molecule in the DFT code, with the learned potential PET-MAD choosing the steps, 2 runs (29 atoms): 73 to 370 s each on 16 vCPUs (AMD EPYC).", "r²SCAN+rVV10 single point of a molecule in the DFT code, with a search for lower electronic states, 2 runs (29 atoms): 47 s each on 16 vCPUs (AMD EPYC).", "r²SCAN+rVV10 search for saddles and their ends in the DFT code, with the learned potential PET-MAD choosing the steps (225 atoms): 6,906 s on 16 vCPUs (AMD EPYC).", "r²SCAN+rVV10 relaxation of a molecule in the DFT code, with the learned potential PET-MAD choosing the steps, 2 runs (16 atoms): 56 to 92 s each on 8 vCPUs (AMD EPYC, Intel Xeon).", "r²SCAN+rVV10 single point of a molecule in the DFT code, with a search for lower electronic states, 3 runs (16 atoms): 53 to 117 s each on 8 vCPUs (AMD EPYC, Intel Xeon).", "rev-vdW-DF2 single point of a molecule in the DFT code, with a search for lower electronic states, 2 runs (29 atoms): 32 to 41 s each on 16 vCPUs (AMD EPYC).", "RPBE single point of a molecule in the DFT code, with a search for lower electronic states, 2 runs (29 atoms): 17 to 22 s each on 16 vCPUs (AMD EPYC, Intel Xeon).", "HSE06-D3(BJ) single point of a molecule in the DFT code, with a search for lower electronic states, 4 runs (16 to 29 atoms): 10 to 19 s each on one H200.", "ωB97M-V single point of a molecule in the DFT code, with a search for lower electronic states, 2 runs (16 to 29 atoms): 19 to 26 s each on one H100.", "rev-vdW-DF2 single point of a molecule in the DFT code, with a search for lower electronic states, 2 runs (16 atoms): 34 to 44 s each on 8 vCPUs (AMD EPYC).", "RPBE single point of a molecule in the DFT code, with a search for lower electronic states, 2 runs (16 atoms): 20 to 27 s each on 8 vCPUs (AMD EPYC).", "rev-vdW-DF2 single point, with a search for lower electronic states, 5 runs (196 to 225 atoms): 75 to 374 s each on 16 vCPUs (AMD EPYC, Intel Xeon).", "RPBE single point, with a search for lower electronic states, 5 runs (196 to 225 atoms): 77 to 408 s each on 16 vCPUs (AMD EPYC, Intel Xeon).", "HSE06-D3(BJ) single point, with a search for lower electronic states, 3 runs (196 to 209 atoms): 17 to 24 s each on one H200.", "ωB97M-V single point, with a search for lower electronic states, 4 runs (196 to 225 atoms): 44 to 69 s each on one H100.", "rev-vdW-DF2 single points on 4 structures in the DFT code, with a search for lower electronic states (225 atoms): 446 s on 16 vCPUs (AMD EPYC).", "RPBE single points on 4 structures in the DFT code, with a search for lower electronic states (225 atoms): 934 s on 16 vCPUs (Intel Xeon).", "HSE06-D3(BJ) single points on 4 structures in the DFT code, with a search for lower electronic states (225 atoms): 4,170 s on 16 vCPUs (Intel Xeon).", "a run of the DFT code that needed more memory (209 atoms): 1,702 s on 16 vCPUs (Intel Xeon).", "ωB97M-V single points on 4 structures in the DFT code, with a search for lower electronic states (225 atoms): 8,581 s on 32 vCPUs (Intel Xeon).", "r²SCAN+rVV10 force constants by finite differences in the DFT code, 7 runs (29 to 225 atoms): 400 to 3,403 s each on 16 vCPUs (AMD EPYC, Intel Xeon).", "r²SCAN+rVV10 force constants by finite differences in the DFT code (16 atoms): 155 s on 8 vCPUs (AMD EPYC).", "HSE06-D3(BJ) single point, with a search for lower electronic states, 2 runs (225 atoms): 25 to 33 s each on one H100.", "search for bound states with the learned potential PET-MAD and D3(BJ) (225 atoms): 888 s on 16 vCPUs (AMD EPYC).", "ωB97M-V single point, with a search for lower electronic states (196 atoms): 52 s on one H200.", "search for low forms with the learned potential PET-MAD and D3(BJ) (209 atoms): 8,589 s on 16 vCPUs (AMD EPYC).", "r²SCAN+rVV10 relaxation of a molecule in the DFT code, with the learned potential OrbMol-v2 choosing the steps, 2 runs (16 to 29 atoms): 28 to 823 s each on 16 vCPUs (AMD EPYC).", "ωB97M-V single point of a molecule in the DFT code, with a search for lower electronic states, 2 runs (16 to 29 atoms): 23 to 29 s each on one H200."]}